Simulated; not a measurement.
{"material": "Ag(001) on Ti-ended Ti₂GaC(0001) (211 MAX structure)", "family": "metal films on conducting carbides and nitrides", "design": {"metal": "Ag(001)", "substrate": "Ti2GaC(0001):Ti"}, "interface": "Ag(001) on Ti-ended Ti₂GaC(0001) (211 MAX structure)", "metal_structure": "fcc", "model": "A clean film on a clean face, at 0 K. It is strained to a common cell with at least six of its atoms to a layer, and never to a smaller one or a multiple of that, even where the two lattices match, so it usually meets the face at many different sites. The work of adhesion is the work to part them, or twice the metal's surface energy if that is less. The contact angle follows from it by the Young–Dupré equation.", "method": "r²SCAN+rVV10 with PAW at 450 eV, in the DFT code. The learned potential PET-MAD searched for the face's reconstruction and the film's placing, and DFT relaxed the lowest that it found, with the ceramic's lower half held and the film's outer layers rigid. There is no dipole correction. Each material's crystal and surface energy, and an insulator's band edges, were calculated once beforehand, and aren't among this design's timed runs.", "check_against_measurements": {"summary": "The work of adhesion was compared with published wetting, mostly read at second hand (Samsonov 1980, Xiao 1996, Nicholas 1998, Frage 2002, and others). Nearly all is of liquid drops, whose works were divided by 0.78, the median ratio of the liquids' measured tensions to the calculated surface energies. Only six pairs on these crystals were scored, too few for a verdict. Changes between Ag, Cu, Co and Ni on TiN were 0.89 J/m² off, against 1.68 for predicting none. The one change of substrate was 2.7 J/m² off, against a single doubtful angle for Co on ZrN, so the least change is supported only for a change of metal. On TiN and TiC, Ag, Cu, Co and Sn came out 0.5 to 1.2 J/m² too high. Pairs that reacted in the laboratory or were disputed were left out, though some are allowed here, such as Co on TiC. The angle was not scored, and the height is unchecked. Those six are all on the rock salt structure. Two that were found later, Cu on Mo₂C and Ag on Ti₂SnC, were missed by 0.1 and 0.2 J/m². The second was calculated to wet fully, so its value is just twice silver's surface energy. The other structures are unchecked, as are films of Sb, Bi and compounds.", "properties": {"work of adhesion": {"bar": "missed, with an error in a change of 1.30 J/m² where at most 0.45 was allowed, on 4 independent changes where 8 were needed", "least_change_taken_as_resolved": "1.5 J/m²"}}}, "warnings": ["This face's ending names its highest atoms, or an ionic crystal's highest cation, which needn't make up its whole outer plane."], "caution": "Some of these results are doubtful; see the notes after them.", "work_of_adhesion_J_per_m2": 2.59, "work_to_part_J_per_m2": 3.1, "work_to_part_before_sides_relax_J_per_m2": 3.21, "work_to_part_by_PET_MAD_J_per_m2": 2.89, "given_back_as_sides_relax_J_per_m2": {"film": 0.09, "ceramic": 0.02}, "contact_angle_degrees": 0, "metal_surface_energy_J_per_m2": 1.29, "ceramic_surface_energy_mean_of_both_faces_J_per_m2": 2.48, "first_layer_above_highest_ceramic_atom_angstrom": 2.29, "first_layer_to_nearest_ceramic_atom": {"Ag–Ti": {"least_angstrom": 2.62, "mean_angstrom": 2.72, "film_atoms": 11, "film_atoms_near_the_least": 11, "near_means_within_angstrom": 0.35}, "Ag–C": {"least_angstrom": 3.46, "mean_angstrom": 3.63, "film_atoms": 11, "film_atoms_near_the_least": 11, "near_means_within_angstrom": 0.35}, "Ag–Ga": {"least_angstrom": 6.88, "mean_angstrom": 6.94, "film_atoms": 11, "film_atoms_near_the_least": 11, "near_means_within_angstrom": 0.35}}, "in_the_top_angstrom_of_a_cell_of_the_bare_face": "1 Ti", "area_angstrom2": 97.4, "film_principal_strains": [0.0623, 0.0036], "angle_as_laid_between_film_shortest_in_plane_bond_and_face_shortest_repeat_degrees": 13.9, "k_mesh": [3, 3, 1], "crystals": ["Ti₂GaC is indexed in P63/mmc, with a = 3.061 Å, c = 13.313 Å, as DFT relaxed it. It started from the Materials Project's entry mp-12537, which PET-MAD relaxed first."], "structure_relaxed_by_PET_MAD": {"cell_angstrom": [[-4.592, 7.953, 0.0], [-7.653, -7.953, 0.0], [0.0, 0.0, 30.542]], "elements": ["Ti", "Ti", "Ti", "Ti", "Ti", "Ti", "Ti", "Ti", "Ti", "Ti", "Ti", "Ti", "C", "C", "C", "C", "C", "C", "C", "C", "C", "C", "C", "C", "Ti", "Ti", "Ti", "Ti", "Ti", "Ti", "Ti", "Ti", "Ti", "Ti", "Ti", "Ti", "Ga", "Ga", "Ga", "Ga", "Ga", "Ga", "Ga", "Ga", "Ga", "Ga", "Ga", "Ga", "Ti", "Ti", "Ti", "Ti", "Ti", "Ti", "Ti", "Ti", "Ti", "Ti", "Ti", "Ti", "C", "C", "C", "C", "C", "C", "C", "C", "C", "C", "C", "C", "Ti", "Ti", "Ti", "Ti", "Ti", "Ti", "Ti", "Ti", "Ti", "Ti", "Ti", "Ti", "Ga", "Ga", "Ga", "Ga", "Ga", "Ga", "Ga", "Ga", "Ga", "Ga", "Ga", "Ga", "Ag", "Ag", "Ag", "Ag", "Ag", "Ag", "Ag", "Ag", "Ag", "Ag", "Ag", "Ag", "Ag", "Ag", "Ag", "Ag", "Ag", "Ag", "Ag", "Ag", "Ag", "Ag", "Ag", "Ag", "Ag", "Ag", "Ag", "Ag", "Ag", "Ag", "Ag", "Ag", "Ag", "Ag", "Ag", "Ag", "Ag", "Ag", "Ag", "Ag", "Ag", "Ag", "Ag", "Ag"], "positions_angstrom": [[-7.624, -0.842, 16.546], [-6.153, 1.709, 16.545], [-4.604, 4.387, 16.644], [-6.142, -3.502, 16.586], [-4.538, -0.921, 16.554], [-3.093, 1.738, 16.59], [-9.198, -3.503, 16.644], [-9.238, 1.79, 16.556], [-7.648, 4.376, 16.582], [-1.5, -0.911, 16.592], [-7.698, -6.162, 16.6], [-10.693, -0.855, 16.593], [-9.186, 0.016, 15.447], [-7.67, 2.632, 15.439], [-6.113, 5.276, 15.453], [-7.667, -2.632, 15.457], [-6.097, -0.021, 15.404], [-4.608, 2.63, 15.459], [-3.07, 5.304, 15.485], [-6.164, -5.28, 15.459], [-4.583, -2.67, 15.436], [-3.039, -0.02, 15.436], [-1.563, 2.662, 15.48], [0.002, 0.004, 15.468], [-9.198, -1.765, 14.316], [-7.661, 0.88, 14.278], [-6.122, 3.522, 14.308], [-7.686, -4.406, 14.32], [-6.118, -1.781, 14.288], [-4.576, 0.871, 14.29], [-3.075, 3.54, 14.334], [-10.735, 0.893, 14.306], [-4.607, -4.423, 14.298], [-3.043, -1.788, 14.3], [-1.529, 0.884, 14.315], [-4.588, 6.177, 14.326], [-7.669, -0.897, 12.115], [-6.116, 1.774, 12.113], [-4.586, 4.419, 12.128], [-6.14, -3.549, 12.118], [-4.583, -0.891, 12.113], [-3.048, 1.785, 12.123], [-9.202, -3.532, 12.129], [-9.202, 1.769, 12.114], [-7.655, 4.408, 12.119], [-1.518, -0.881, 12.125], [-7.662, -6.172, 12.124], [-10.722, -0.881, 12.126], [-9.184, -1.767, 9.931], [-7.653, 0.884, 9.931], [-6.122, 3.535, 9.931], [-7.653, -4.418, 9.931], [-6.122, -1.767, 9.931], [-4.592, 0.884, 9.931], [-3.061, 3.535, 9.931], [-10.714, 0.884, 9.931], [-4.592, -4.418, 9.931], [-3.061, -1.767, 9.931], [-1.531, 0.884, 9.931], [-4.592, 6.186, 9.931], [-9.183, 0.0, 8.8], [-7.653, 2.651, 8.8], [-6.122, 5.302, 8.8], [-7.653, -2.651, 8.8], [-6.122, 0.0, 8.8], [-4.592, 2.651, 8.8], [-10.714, -2.651, 8.8], [-6.122, -5.302, 8.8], [-4.592, -2.651, 8.8], [-3.061, 0.0, 8.8], [-9.183, -5.302, 8.8], [-7.653, -7.953, 8.8], [-7.652, -0.883, 7.637], [-6.122, 1.768, 7.637], [-4.591, 4.419, 7.637], [-6.122, -3.534, 7.637], [-4.591, -0.883, 7.637], [-3.061, 1.768, 7.637], [-9.183, -3.534, 7.637], [-9.183, 1.768, 7.637], [-7.652, 4.419, 7.637], [-1.53, -0.883, 7.637], [-7.652, -6.185, 7.637], [-10.714, -0.883, 7.637], [-9.184, -1.767, 5.5], [-7.654, 0.884, 5.5], [-6.123, 3.535, 5.5], [-7.654, -4.418, 5.5], [-6.123, -1.767, 5.5], [-4.593, 0.884, 5.5], [-3.062, 3.535, 5.5], [-10.715, 0.884, 5.5], [-4.593, -4.418, 5.5], [-3.062, -1.767, 5.5], [-1.532, 0.884, 5.5], [-4.593, 6.186, 5.5], [-15.819, -6.59, 18.939], [-11.3, 0.755, 18.939], [-11.215, -2.136, 18.99], [-14.055, -2.625, 18.948], [-16.86, -3.597, 18.943], [-19.736, -4.372, 18.936], [-14.595, 0.246, 18.953], [-17.912, -0.448, 18.925], [-16.058, -9.571, 18.97], [-14.957, 3.11, 18.979], [-13.178, -5.365, 18.986], [-14.567, -7.489, 21.165], [-17.467, -8.238, 21.026], [-9.305, -3.2, 21.057], [-12.208, -3.808, 21.063], [-15.11, -4.566, 20.973], [-17.973, -5.359, 20.951], [-12.815, -0.926, 20.973], [-15.814, -1.637, 20.902], [-18.643, -2.451, 20.928], [-13.269, 1.894, 20.961], [-16.27, 1.224, 20.979], [-16.317, -6.398, 23.004], [-11.586, 0.832, 23.004], [-11.03, -2.06, 23.004], [-13.952, -2.783, 23.004], [-16.874, -3.506, 23.004], [-19.796, -4.229, 23.004], [-14.508, 0.109, 23.004], [-17.43, -0.614, 23.004], [-15.761, -9.29, 23.004], [-15.065, 3.001, 23.004], [-13.395, -5.675, 23.004], [-14.578, -7.483, 25.042], [-17.5, -8.206, 25.042], [-9.29, -3.145, 25.042], [-12.212, -3.868, 25.042], [-15.134, -4.591, 25.042], [-18.056, -5.314, 25.042], [-12.769, -0.976, 25.042], [-15.691, -1.699, 25.042], [-18.613, -2.422, 25.042], [-13.326, 1.916, 25.042], [-16.248, 1.193, 25.042]]}, "structure_relaxed_by_DFT": {"cell_angstrom": [[-4.592, 7.953, 0.0], [-7.653, -7.953, 0.0], [0.0, 0.0, 30.542]], "elements": ["Ti", "Ti", "Ti", "Ti", "Ti", "Ti", "Ti", "Ti", "Ti", "Ti", "Ti", "Ti", "C", "C", "C", "C", "C", "C", "C", "C", "C", "C", "C", "C", "Ti", "Ti", "Ti", "Ti", "Ti", "Ti", "Ti", "Ti", "Ti", "Ti", "Ti", "Ti", "Ga", "Ga", "Ga", "Ga", "Ga", "Ga", "Ga", "Ga", "Ga", "Ga", "Ga", "Ga", "Ti", "Ti", "Ti", "Ti", "Ti", "Ti", "Ti", "Ti", "Ti", "Ti", "Ti", "Ti", "C", "C", "C", "C", "C", "C", "C", "C", "C", "C", "C", "C", "Ti", "Ti", "Ti", "Ti", "Ti", "Ti", "Ti", "Ti", "Ti", "Ti", "Ti", "Ti", "Ga", "Ga", "Ga", "Ga", "Ga", "Ga", "Ga", "Ga", "Ga", "Ga", "Ga", "Ga", "Ag", "Ag", "Ag", "Ag", "Ag", "Ag", "Ag", "Ag", "Ag", "Ag", "Ag", "Ag", "Ag", "Ag", "Ag", "Ag", "Ag", "Ag", "Ag", "Ag", "Ag", "Ag", "Ag", "Ag", "Ag", "Ag", "Ag", "Ag", "Ag", "Ag", "Ag", "Ag", "Ag", "Ag", "Ag", "Ag", "Ag", "Ag", "Ag", "Ag", "Ag", "Ag", "Ag", "Ag"], "positions_angstrom": [[-7.628, -0.83, 16.557], [-6.161, 1.721, 16.557], [-4.593, 4.391, 16.645], [-6.145, -3.503, 16.592], [-4.54, -0.912, 16.561], [-3.089, 1.745, 16.592], [-9.197, -3.501, 16.649], [-9.244, 1.8, 16.57], [-7.648, 4.389, 16.587], [-1.498, -0.906, 16.592], [-7.698, -6.153, 16.603], [-10.696, -0.846, 16.597], [-9.189, 0.027, 15.461], [-7.672, 2.644, 15.458], [-6.109, 5.284, 15.469], [-7.666, -2.623, 15.476], [-6.098, -0.011, 15.426], [-4.606, 2.637, 15.477], [-3.068, 5.311, 15.499], [-6.162, -5.273, 15.47], [-4.583, -2.66, 15.454], [-3.04, -0.014, 15.452], [-1.561, 2.669, 15.492], [0.002, 0.012, 15.478], [-9.195, -1.758, 14.325], [-7.663, 0.89, 14.288], [-6.12, 3.527, 14.317], [-7.685, -4.396, 14.325], [-6.119, -1.772, 14.298], [-4.579, 0.878, 14.299], [-3.073, 3.545, 14.339], [-10.735, 0.901, 14.31], [-4.608, -4.412, 14.303], [-3.04, -1.784, 14.305], [-1.53, 0.89, 14.32], [-4.583, 6.18, 14.331], [-7.658, -0.891, 12.126], [-6.115, 1.772, 12.124], [-4.592, 4.419, 12.135], [-6.136, -3.538, 12.126], [-4.583, -0.891, 12.125], [-3.052, 1.782, 12.131], [-9.198, -3.526, 12.135], [-9.19, 1.769, 12.124], [-7.647, 4.409, 12.127], [-1.518, -0.882, 12.132], [-7.664, -6.175, 12.13], [-10.718, -0.882, 12.133], [-9.184, -1.767, 9.931], [-7.653, 0.884, 9.931], [-6.122, 3.535, 9.931], [-7.653, -4.418, 9.931], [-6.122, -1.767, 9.931], [-4.592, 0.884, 9.931], [-3.061, 3.535, 9.931], [-10.714, 0.884, 9.931], [-4.592, -4.418, 9.931], [-3.061, -1.767, 9.931], [-1.531, 0.884, 9.931], [-4.592, 6.186, 9.931], [-9.183, 0.0, 8.8], [-7.653, 2.651, 8.8], [-6.122, 5.302, 8.8], [-7.653, -2.651, 8.8], [-6.122, 0.0, 8.8], [-4.592, 2.651, 8.8], [-10.714, -2.651, 8.8], [-6.122, -5.302, 8.8], [-4.592, -2.651, 8.8], [-3.061, 0.0, 8.8], [-9.183, -5.302, 8.8], [-7.653, -7.953, 8.8], [-7.652, -0.883, 7.637], [-6.122, 1.768, 7.637], [-4.591, 4.419, 7.637], [-6.122, -3.534, 7.637], [-4.591, -0.883, 7.637], [-3.061, 1.768, 7.637], [-9.183, -3.534, 7.637], [-9.183, 1.768, 7.637], [-7.652, 4.419, 7.637], [-1.53, -0.883, 7.637], [-7.652, -6.185, 7.637], [-10.714, -0.883, 7.637], [-9.184, -1.767, 5.5], [-7.654, 0.884, 5.5], [-6.123, 3.535, 5.5], [-7.654, -4.418, 5.5], [-6.123, -1.767, 5.5], [-4.593, 0.884, 5.5], [-3.062, 3.535, 5.5], [-10.715, 0.884, 5.5], [-4.593, -4.418, 5.5], [-3.062, -1.767, 5.5], [-1.532, 0.884, 5.5], [-4.593, 6.186, 5.5], [-15.916, -6.595, 18.957], [-11.343, 0.753, 18.922], [-11.133, -2.139, 18.966], [-13.99, -2.65, 18.92], [-16.853, -3.557, 18.921], [-19.756, -4.362, 18.912], [-14.642, 0.203, 18.923], [-17.845, -0.404, 18.916], [-15.977, -9.546, 18.976], [-14.99, 3.079, 18.952], [-13.22, -5.416, 18.985], [-14.569, -7.489, 21.112], [-17.469, -8.238, 20.974], [-9.3, -3.209, 20.996], [-12.204, -3.814, 21.003], [-15.116, -4.563, 20.93], [-17.982, -5.349, 20.896], [-12.787, -0.935, 20.912], [-15.769, -1.658, 20.87], [-18.622, -2.448, 20.895], [-13.292, 1.88, 20.903], [-16.271, 1.215, 20.946], [-16.313, -6.399, 22.896], [-11.582, 0.831, 22.896], [-11.026, -2.061, 22.896], [-13.948, -2.784, 22.896], [-16.87, -3.507, 22.896], [-19.792, -4.23, 22.896], [-14.504, 0.108, 22.896], [-17.426, -0.615, 22.896], [-15.756, -9.291, 22.896], [-15.061, 3.0, 22.896], [-13.391, -5.676, 22.896], [-14.574, -7.484, 24.934], [-17.496, -8.207, 24.934], [-9.286, -3.146, 24.934], [-12.208, -3.869, 24.934], [-15.13, -4.592, 24.934], [-18.052, -5.315, 24.934], [-12.765, -0.977, 24.934], [-15.687, -1.7, 24.934], [-18.609, -2.423, 24.934], [-13.321, 1.916, 24.934], [-16.243, 1.192, 24.934]]}, "work_of_adhesion_is_capped": "The calculated work to part is larger than the metal's own work of cohesion, so the work of adhesion is the latter. The work to part is the interface's, and a margin of under about 0.1 J/m² doesn't settle which would break first.", "notes_on_the_results": {"known_limit": "The work to part is the strained film's, while the metal's surface energy is the unstrained one. The contact angle, the cap on the work of adhesion and any interface energy therefore mix the two, and may be biased where the strain changes the film's area by over 5%, as it does in this cell. The size of that bias wasn't calculated. "}, "run_times": ["search of a film's placings with PET-MAD (140 atoms): 80 s on 16 vCPUs (AMD EPYC).", "r²SCAN+rVV10 relaxation of a slab, 5 runs (44 to 140 atoms): 42 to 514 s each on 16 vCPUs (AMD EPYC, Intel Xeon)."]}